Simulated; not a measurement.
{"formula": "TiNi12Ge3", "space_group": "P4/mmm", "property": "Bader charges", "method": {"name": "r²SCAN, with Bader's analysis of the density", "program": "our DFT code", "known_error": "In our tests on over 100 crystals, our DFT code's and VASP's mean charges of an element differed by 0.01 e in the median, and by about 0.3 e at most, in perchlorates, where our DFT code's match a calculation with all the electrons."}, "notes": ["Sites are numbered by element in the order of the structure's list, and are given only where an element's atoms differ by 0.05 e or more.", "A Bader charge is not an oxidation state: in a salt it's usually smaller, and in an alloy it also counts how the atoms share the space.", "Our own script averages the atoms' charges, and gives any maximum of the density on a bond between two like atoms of a non-metal or metalloid to those atoms.", "Electrons between the atoms, as in an electride, count as an atom's unless the density has a maximum there."], "structure": {"cell": {"a": 3.547, "c": 14.132}, "sites": [["Ti", "1a", 0, 0, 0], ["Ni", "1c", 0.5, 0.5, 0], ["Ni", "1d", 0.5, 0.5, 0.5], ["Ni", "2h", 0.5, 0.5, 0.2517], ["Ni", "4i", 0, 0.5, 0.1266], ["Ni", "4i", 0, 0.5, 0.3754], ["Ge", "1b", 0, 0, 0.5], ["Ge", "2g", 0, 0, 0.2512]], "relaxed_in": "r²SCAN", "starting_structure": "a calculated one from the Alexandria database"}, "values": {"mean_charges_e": {"Ti": 1.46, "Ni": -0.17, "Ge": 0.21}, "charges_of_unlike_sites_e": {"Ni1": -0.46, "Ni2": -0.07, "Ni3": -0.08, "Ni4": -0.28, "Ni5": -0.07}, "mean_basin_volumes_Å3": {"Ti": 8.7, "Ni": 11.0, "Ge": 12.4}}, "ground_state": {"method": "r²SCAN", "program": "our DFT code", "energy_above_hull_meV_per_atom": 2, "magnetic_order": "none"}, "run_times": {"this_property": ["Our DFT code, r²SCAN single point with Bader charges (16 atoms, 1,176 k-points): 39 s on 16 vCPUs (AMD EPYC)."]}}